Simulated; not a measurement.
{"formula": "AuSbSe", "space_group": "Pc", "property": "relaxed structure and formation energy", "method": {"name": "r²SCAN+rVV10", "program": "dft", "known_error": "On layered crystals in our tests, it missed measured formation enthalpies by 0.08 eV per atom and volumes by 1.9% on average. Its competing phases and elements may have used any of our builds. Put on one zero, their energies agreed within 0.13 meV per atom in nine of ten, but about one magnetic run in fifty ended in another state."}, "notes": ["A learned potential took the relaxation's first steps, and DFT finished it. No distortion of lower symmetry was looked for, except any that an order of spins or orbitals brings, so the crystal may be unstable against one.", "The values with spin–orbit coupling rest on a further run, with no atom moved. All the others leave it out.", "The hull is built from a list of measured and predicted phases of these elements, in the same method. Most of those were relaxed by a learned potential and then loosely by DFT, which in a few left the potential's cell as it was.", "In our tests the cohesive energies of 22 transition metals missed by 0.4 eV per atom on average, and a compound carries its elements' errors in proportion.", "The formation energy is relative to fcc Au, rhombohedral Sb and trigonal Se.", "Without spin–orbit coupling, a narrow gap in r²SCAN+rVV10 of a compound of Sb, Te, Hg or Tl can be too wide as well as too narrow."], "caution": "Some of these results are doubtful; see the notes after them.", "structure": {"cell": {"a": 4.513, "b": 6.054, "c": 6.16, "beta": 112.04}, "sites": [["Au", "2a", 0, 0.2484, 0], ["Sb", "2a", 0.2379, 0.1441, 0.6781], ["Se", "2a", 0.8192, 0.3596, 0.3332]], "relaxed_in": "r²SCAN+rVV10", "before_relaxation": {"source": "a calculated one from the Alexandria database", "space_group": "Pc", "cell": {"a": 4.791, "b": 6.144, "c": 6.262, "beta": 114.72}, "sites": [["Au", "2a", 0, 0.2483, 0], ["Sb", "2a", 0.2309, 0.1435, 0.6878], ["Se", "2a", 0.8301, 0.3605, 0.3279]]}}, "values": {"formation_energy_eV_per_atom": -0.123, "energy_above_hull_meV_per_atom": 47, "cohesive_energy_eV_per_atom": 3.23, "band_gap_eV": 0.46, "gap_is_direct": false, "least_direct_gap_eV": 0.53, "density_g_per_cm3": 8.47, "volume_Å3_per_atom": 26.0, "magnetic_order": "none", "formation_energy_with_spin_orbit_eV_per_atom": -0.124, "band_gap_with_spin_orbit_eV": 0.37, "least_direct_gap_with_spin_orbit_eV": 0.43, "dimensions_of_bonding": 2, "is_polar": true, "nearest_neighbours_Å": {"Au–Se": 2.57, "Sb–Se": 2.6}, "neighbours": {"Au": "2 Se at 2.57 and 2.59 Å and 3 Sb (1 at 2.66, 1 at 2.67 and 1 at 3.32 Å)", "Sb": "1 Se at 2.60 Å and 3 Au (1 at 2.66, 1 at 2.67 and 1 at 3.32 Å) [4 more Se at 3.86 to 3.90 Å]", "Se": "2 Au at 2.57 and 2.59 Å and 1 Sb at 2.60 Å [SeAu₂Sb trigonal pyramid]"}, "shortest_distances_of_other_pairs_Å": {"Sb–Sb": 3.54}, "lowest_mixture_of_other_formulas": [{"formula": "Sb2Se3", "space_group": "Pnma", "share_of_atoms": 0.556, "formation_energy_eV_per_atom": -0.289, "structure_is_from": "the Materials Project"}, {"formula": "Au", "share_of_atoms": 0.278}, {"formula": "AuSb2", "space_group": "Pa-3", "share_of_atoms": 0.167, "formation_energy_eV_per_atom": -0.055, "structure_is_from": "the Materials Project"}], "energy_above_that_mixture_meV_per_atom": 47}, "notes_on_the_results": {"notes": ["With a gap as narrow as this crystal's, r²SCAN+rVV10 can put the wrong valley lowest, as it does in Ge.", "The strongest bonds, judged by their lengths, form layers, and the shortest contact between those is Au–Sb at 3.32 Å.", "Another structure of this formula, one built by analogy with a form of AuSbTe, in space group C2/c, lies 46 meV per atom below the crystal. That structure has a formation energy of −0.169 eV per atom and 24.5 Å³ per atom, and is listed with 12 atoms in its primitive cell. On its own mesh of k-points, that structure's gap is 0.2 eV in r²SCAN+rVV10 (a full calculation, which looks between those k-points, may find it up to 1 eV narrower, or closed).", "No moments survive from a start with parallel spins.", "The band gap is indirect, from a point near k = (0, 0.29, 0) to a point near k = (0.5, 0.02, −0.37). The least direct gap lies at a point near k = (0, 0.33, 0). Here k is in the reciprocal axes of the conventional cell.", "Spin–orbit coupling changes the gap by at most a third, and on average narrows the direct gaps by under a third of the least one, so the bands are taken not to be inverted by it."]}, "run_times": {"relaxation_and_ground_state": ["The learned potential PET-MAD, first guess at the structure, which DFT may not use (6 atoms): 11 s on 4 vCPUs (AMD EPYC).", "r²SCAN+rVV10 single point, 3 runs (6 atoms): from 10 s (72 k-points) to 22 s (288 k-points) on 4 vCPUs (AMD EPYC), summing to 47 s.", "r²SCAN+rVV10 relaxation, 3 runs (6 atoms): from 8 s (120 k-points, 4 steps) to 19 s (240 k-points, 5 steps) on 16 vCPUs (AMD EPYC), summing to 39 s.", "r²SCAN+rVV10 single point with band energies (6 atoms, 160 k-points, bands at 250 k-points): 12 s on 16 vCPUs (AMD EPYC).", "r²SCAN+rVV10 single point with band energies, 2 runs (6 atoms, 160 k-points): 14 s (bands at 15 k-points) and 20 s (bands at 58 k-points) on 4 vCPUs (AMD EPYC).", "r²SCAN+rVV10+SOC single point with band energies, 2 runs (6 atoms, 72 k-points): 10 s (bands at 15 k-points) and 12 s (with a search for the band edges over many further k-points) on 16 vCPUs (AMD EPYC).", "Together these used 26 vCPU-minutes."]}}